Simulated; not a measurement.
{"formula": "Ti5Mn7", "space_group": "P-3m1", "property": "orbital make-up of the electronic states", "method": {"name": "r²SCAN, with Löwdin's projections of the states", "program": "our DFT code", "known_error": "In our tests on 61 crystals, our DFT code and VASP agreed within 0.05 eV on a centre and 1 point on a share nine times in ten, but another choice of orbitals often changes a share by 10 to 60% of itself, and typically moves a centre by 0.1 eV, or by 0.3 for an early metal's d and 0.7 for a metal's p."}, "notes": ["Our DFT code projects the states on free atoms' orbitals, made orthogonal by Löwdin's method, and our own script averages over energy, so counts and shares are approximate.", "A shell's centre is the mean energy of the middle 80% of its filled states, over all its element's atoms, and its marks are the means around their 10% and 90% points. Its count includes its share of the bonds, so a formally empty shell has one too.", "Energies are from the Fermi level, and states are counted down to −12 eV, or −17 for Ti 3d. A shell may have gaps between its marks, so its centre is a mean and needn't be a level. Weight in a distant band can pull a mark far out, and the centre too.", "Densities of states are of both spins, and are converged to about 5%, except beside narrow peaks and in dips. Those at the Fermi level are averaged over about 0.1 eV, so beside a steep edge they take in its tail.", "The rest of the states lies in shells that aren't named, such as most elements' outer s, or in no orbital, as between the atoms. Most metals' empty p shells aren't projected on, so their neighbours' counts and shares take in part of that weight.", "The remaining notes are on the crystal's structure and ground state.", "r²SCAN can give a metal moments that are too large, or that the real one lacks, and can choose the wrong order."], "values": {"filled_shells": {"Ti 3d": {"electrons_per_atom": 2.9, "centre_eV": -1.6, "lower_mark_eV": -3.5, "upper_mark_eV": -0.5}, "Mn 3d": {"electrons_per_atom": 5.8, "centre_eV": -2.39, "lower_mark_eV": -3.8, "upper_mark_eV": -0.8}}, "states_at_the_fermi_level_per_eV_per_atom": 0.65, "mean_states_per_eV_per_atom_in_ranges_from_the_fermi_level": {"−1.5 to 0 eV": 1.21, "−0.3 to 0 eV": 0.67, "0 to 0.3 eV": 0.82, "0 to 1.5 eV": 1.14}, "shares_at_the_fermi_level_percent": {"Mn 3d": 51, "Ti 3d": 34, "the rest": 15}, "states_at_the_fermi_level_per_eV_per_atom_of_its_element": {"Ti 3d": 0.54, "Mn 3d": 0.57}}, "structure": {"cell": {"a": 5.081, "c": 7.693}, "sites": [["Ti", "1a", 0, 0, 0], ["Ti", "2d", "1/3", "2/3", 0.0647], ["Ti", "2d", "1/3", "2/3", 0.4388], ["Mn", "1b", 0, 0, 0.5], ["Mn", "6i", 0.1721, 0.8279, 0.7408]], "relaxed_in": "r²SCAN", "starting_structure": "a calculated one from the Materials Project"}, "ground_state": {"method": "r²SCAN", "program": "our DFT code", "energy_above_hull_meV_per_atom": 33, "magnetic_order": "ferrimagnetic"}, "notes_on_the_results": {"notes": ["Within 1.5 eV of the Fermi level the density of states, per eV and atom and averaged over about 0.1 eV, is highest (1.69) at −1.25 eV. Within 1.5 eV of the Fermi level it is lowest (0.65) at the Fermi level."]}, "run_times": {"this_property": ["Our DFT code, r²SCAN single point with density of states (12 atoms, 320 k-points, 2,025-point k-mesh for the density of states, spin-polarised): 45 s on 16 vCPUs (AMD EPYC)."]}}